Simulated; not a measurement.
{"material": "amorphous Ge₂₈Sb₁₉Se₂₇Te₂₆", "nominal_atomic_percent": {"Ge": 28.0, "Sb": 19.0, "Se": 27.0, "Te": 26.0}, "how_its_cells_were_made": "A learned potential (a NEP) cooled 6 melts of about 100 atoms (starting temperature 1200 K) at 0.7 to 2.1 K/ps, under 0.3 GPa, and another, PET-MAD, annealed them. VASP, in r²SCAN+rVV10 without spin, then relaxed each glass's atoms and volume at 0 K. The melts were cooled under a load, which was chosen to bring six trial glasses near their measured densities. So fast a quench leaves more disorder than a real glass has, and the composition may really crystallise or unmix.", "cells": 6, "density": {"method": "The volume that VASP's r²SCAN+rVV10 gave after the learned potential's quench.", "known_error": "It was about 4% under the measured density in 32 chalcogenide glasses and films.", "g_per_cm3": 5.33}, "thermal_conductivity": {"method": "Calculated by the harmonic theory of Allen and Feldman, in r²SCAN+rVV10 without spin, by our plane-wave PAW DFT code. That relaxed each cell's atoms again at its volume, to 0.003 eV/Å, and found its force constants by perturbation theory, at 300 eV and Γ. They were interpolated to 4×4×4 wavevectors, with the long-ranged forces of the Born charges. Those forces are left out in cells 1, 3 and 5, and the levels there are smeared by 0.05 eV. A mode's diffusivity sums its couplings to the others by the heat flux, and we gave that sum's delta function a Gaussian's standard deviation of 0.32 to 0.35 meV, which is four spacings of the lower half of the modes. The modes have Bose–Einstein statistics, and the structure is frozen at every temperature. Anharmonicity, the long free paths of sound waves, any electrons' heat and a film's interfaces are left out.", "known_error": "It usually reads low, and it failed its check on changes. For about 35 chalcogenide glasses and films at room temperature, it gave a median of about 0.75 of the measured value, and 0.6 to 1.15 for eight in ten. Most bulk selenides read about 0.7, as did Ge₂Sb₂Te₅, the best-measured film, while one laboratory's films and two Te-rich glasses mostly read high. It followed the changes among bulk Ge–Ga–Se glasses, but among like tellurides it did worse than assuming none. Other temperatures are unchecked, and many such glasses soften or crystallise below 600 K.", "numerical_tests": "In tests on about ten chalcogenide cells, another k-point moved the value at 300 K by up to 4%, and the recommended 500 eV by about 1% at most. Leaving out the Born charges' forces lowered it by 2 to 6%. VASP's force constants, with our own sum, gave 7% more in one cell. Twice the atoms moved GeSe₂'s by −1 ± 3%.", "cautions": ["Some of these results are doubtful; see the notes after them."], "at_300_k_w_per_m_k": 0.162, "its_standard_error_over_the_cells": 0.005, "by_cell_at_300_k_w_per_m_k": {"1": 0.166, "2": 0.156, "3": 0.177, "4": 0.148, "5": 0.152, "6": 0.174}, "thermal_diffusivity_at_300_k_mm2_per_s": 0.124, "by_temperature_w_per_m_k": {"100 K": 0.15, "150 K": 0.157, "200 K": 0.16, "250 K": 0.161, "300 K": 0.162, "400 K": 0.163, "500 K": 0.163, "600 K": 0.164}, "notes_on_the_results": {"cautions": ["In cells 1 and 6, some interpolated modes away from Γ are imaginary, and are left out.", "In cell 6, halving or doubling the Gaussian changes the value at 300 K by 16%.", "In cell 6, halving or doubling the Gaussian changes the value at 100 K by 18%.", "Cell 1: Its response to a field was very uneven, or off by over 10% by the program's estimate, so it was run again without the field.", "Cell 5: Its response to a field was very uneven, or off by over 10% by the program's estimate, so it was run again without the field."]}}, "minimum_thermal_conductivity": {"method": "Cahill and Pohl's formula, for comparison, with the speeds of sound from Voigt's averages of VASP's r²SCAN+rVV10 elastic constants. For those a learned potential proposed how the ions follow a strain.", "known_error": "It reads high. For about 35 chalcogenides, the value at 300 K was a median 1.3 times the measured one, and 1.1 to 2.1 for eight in ten. Such cells' Young's moduli average about 14% under the measured ones, so the speeds are probably a little low.", "longitudinal_and_transverse_speeds_km_per_s": [2.41, 1.31], "at_300_k_w_per_m_k": 0.28, "at_high_temperature_w_per_m_k": 0.29}, "thermodynamics": {"method": "Our harmonic sums over the same r²SCAN+rVV10 modes of our DFT code, at constant volume.", "known_error": "They weren't checked against measurements. They leave out anharmonicity, expansion, the glass transition and the configurational entropy.", "heat_capacity_j_per_g_k": {"100 K": 0.196, "150 K": 0.224, "200 K": 0.236, "250 K": 0.242, "300 K": 0.246, "400 K": 0.249, "500 K": 0.251, "600 K": 0.252}, "vibrational_entropy_at_300_k_j_per_k_and_mole_of_atoms": 44.8, "zero_point_energy_mev_per_atom": 21.9}, "vibrations": {"method": "Our sums over the same harmonic r²SCAN+rVV10 modes and Allen–Feldman diffusivities of our DFT code, with the cells pooled. A participation ratio is 1 where all atoms share a mode's energy equally.", "known_error": "They weren't checked against measurements. In four cells of various glasses, VASP's wavenumbers agreed within about 5 cm⁻¹ (root mean square). So small a cell describes the lowest band poorly, and overstates a localised mode's participation ratio.", "columns": ["per cent of the modes", "their mean diffusivity in mm²/s", "per cent of the conductivity at 300 K", "their mean participation ratio at Γ", "per cent of the infrared intensity at Γ, by the Born charges of cells 2, 4 and 6"], "by_wavenumber_per_cm": {"0 to 20": [2.2, 0.587, 11.0, 0.39, 0.6], "20 to 40": [9.2, 0.305, 23.5, 0.47, 2.7], "40 to 60": [13.2, 0.211, 23.3, 0.47, 5.4], "60 to 80": [13.5, 0.151, 16.9, 0.47, 6.7], "80 to 100": [11.0, 0.11, 9.9, 0.39, 8.6], "100 to 120": [7.5, 0.075, 4.6, 0.27, 11.2], "120 to 140": [6.7, 0.053, 2.9, 0.22, 13.6], "140 to 160": [7.6, 0.047, 2.8, 0.2, 14.6], "160 to 180": [8.3, 0.039, 2.6, 0.19, 10.2], "180 to 200": [6.2, 0.026, 1.3, 0.13, 8.1], "200 to 220": [5.0, 0.019, 0.7, 0.09, 6.3], "220 to 240": [3.2, 0.01, 0.2, 0.06, 3.5], "240 to 260": [3.0, 0.008, 0.2, 0.05, 5.0], "260 to 280": [2.2, 0.005, 0.1, 0.05, 2.4], "280 to 300": [1.2, 0.002, 0.0, 0.04, 1.2]}}, "dielectric_response": {"method": "Perturbation theory in r²SCAN+rVV10 by our DFT code, on one shifted k-point, with the ions' part from the harmonic modes at Γ. One soft mode can dominate that part in a cell, so these are medians over cells 2, 4 and 6.", "known_error": "These weren't checked against measurements, and defect levels in a quenched cell's gap can inflate them. In 99 chalcogenide cells the electronic constant was a median 6% above that of a method in VASP, and the static one 9%. In cells 2, 4 and 6, the program warned that the k-points may be too few for this response.", "electronic_dielectric_constant": 15.1, "static_dielectric_constant": 33.7, "mean_born_charges_e": {"Ge": 2.29, "Sb": 2.69, "Se": -2.32, "Te": -1.98}}, "notes_on_the_results": {"remarks": ["1 of the 6 melts showed Bragg peaks at first, and ended amorphous only when cooled again, faster."]}, "run_times": ["r²SCAN+rVV10 relaxation, perturbation theory with a field and Allen–Feldman sums in our DFT code, 5 runs (96 to 104 atoms): 920 to 3,058 s each on 16 vCPUs (AMD EPYC).", "r²SCAN+rVV10 relaxation, perturbation theory and Allen–Feldman sums in our DFT code, 3 runs (96 atoms): 851 to 930 s each on 16 vCPUs (AMD EPYC)."]}